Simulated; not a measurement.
{"formula": "Mn2FeNbO6", "space_group": "R3", "property": "piezoelectric response", "method": {"name": "r²SCAN+U (U = 1.7 eV on Mn and 2.5 eV on Fe), from the Berry phases and stresses of strained cells, the Born charges and the vibrations at Γ, at 0 K, with those charges from Berry phases, and with the electronic permittivity in HSE06, in its magnetic order", "program": "dft", "known_error": "In our tests of r²SCAN on three crystals like wurtzite, d₃₃ was 2 to 20% from the measured one, and a soft crystal's coefficients, or those whose electrons' and atoms' parts largely cancel, can be much further off; none of those tests was on a magnet."}, "notes": ["Perturbation theory here doesn't take r²SCAN with spin, so the electronic permittivity, on which k² and g rest in part, is HSE06's. In our tests HSE06's electronic permittivity was 5% below the measured one in MnO, and 7 to 25% below PBEsol+U's in four oxides.", "The coefficients are the independent ones of one domain, in Voigt's notation, with x along a and y in the plane of a and b. e is for a held strain, and d for a free crystal. Both change sign in the inverted crystal.", "The remaining notes are on the crystal's structure and ground state.", "A non-collinear magnetic order, of which none was calculated, may be lower.", "In our tests on oxides, the gap in r²SCAN with a U missed measured ones by 0.5 eV on average, and was about as often too wide as too narrow.", "r²SCAN+U can choose the wrong magnetic order, or give one to a crystal that really has none."], "structure": {"cell": {"a": 5.263, "c": 13.979}, "sites": [["Mn", "3a", 0, 0, 0], ["Mn", "3a", 0, 0, 0.4939], ["Fe", "3a", 0, 0, 0.719], ["Nb", "3a", 0, 0, 0.2156], ["O", "9b", 0.0491, 0.3416, 0.2804], ["O", "9b", 0.0529, 0.7011, 0.7816]], "relaxed_in": "r²SCAN+U (U = 1.7 eV on Mn and 2.5 eV on Fe)", "starting_structure": "a calculated one from the Materials Project"}, "values": {"largest_longitudinal_e_C_per_m2": 2.66, "largest_longitudinal_d_pC_per_N": 16.8, "largest_shear_d_pC_per_N": 31.3, "size_of_hydrostatic_d_pC_per_N": 10.9, "largest_longitudinal_g_mV_m_per_N": 57.5, "largest_thickness_coupling_k2_percent": 10.7, "largest_shear_thickness_coupling_k2_percent": 17.7, "largest_clamped_film_e31f_C_per_m2": 1.75, "largest_harvesting_figure_GPa": 11.3, "e_C_per_m2": {"e11": -0.1, "e14": 0.23, "e15": 1.42, "e22": 0.76, "e31": 0.97, "e33": 2.66}, "d_pC_per_N": {"d11": -1.2, "d14": 4.3, "d15": 27.3, "d22": 7.5, "d31": -1.0, "d33": 13.0}, "elastic_constants_GPa": {"C11": 293, "C12": 146, "C13": 109, "C33": 222, "C44": 59.0, "C14": 12.9, "C15": 0.7}}, "ground_state": {"method": "r²SCAN+U", "program": "dft", "energy_above_hull_meV_per_atom": 36, "magnetic_order": "antiferromagnetic"}, "notes_on_the_results": {"notes": ["The longitudinal e is largest in size along c, at +2.66 C/m². Of that, +0.29 comes from the electrons with the atoms held, and +2.37 from the atoms' shifts.", "A plate's most nearly longitudinal thickness vibration has a coupling k² of up to 10.7%, with the plate's normal along (x, y, z) = (0.00, 0.48, 0.88). Along it, the static permittivity with the cell held is 29.8, and the stiffness against stretching is 223 GPa. A shear thickness vibration's k² is up to 17.7%, with the normal along (x, y, z) = (0.54, 0.84, 0.03). Its motion is along (x, y, z) = (−0.45, 0.26, 0.86), with an e of 1.61 C/m² in size and a stiffness at zero field of 51.5 GPa. The static permittivity along that normal is 26.4.", "In a film that its substrate holds in the plane, the transverse coefficient e₃₁,f, which is the charge on its faces for a stretch in the plane, is up to 1.75 C/m² in size, with the film's normal along (x, y, z) = (0.00, 0.98, 0.22). With that normal, e₃₁,f is −1.75 C/m² for a stretch along (x, y, z) = (0.97, −0.05, 0.24), against −0.70 for one across that. Of the −1.75, +0.08 comes from the electrons with the atoms held, and −1.83 from the atoms' shifts. The harvesting figure e₃₁,f²/ε is up to 11.3 GPa, with the normal along (x, y, z) = (0.00, 0.98, 0.22), where the film's relative permittivity is 30.5.", "In size, the largest longitudinal d is 16.8 pC/N, along (x, y, z) = (0.04, 0.79, 0.62). The largest voltage coefficient g of a plate with electrodes on its faces, which is d over the free crystal's permittivity, both along its normal, is 57.5 mV m/N, along (x, y, z) = (0.04, 0.80, 0.59). The largest shear coefficient of any cut is 31.3 pC/N in size, with the field along (x, y, z) = (0.54, 0.84, 0.00), and the shear in a plane that contains the field. The hydrostatic coefficient, which is the polarisation that an equal pressure on all sides gives, is 10.9 pC/N in size. For a field along the polar axis, in whichever sense gives the larger result, the least of the three principal strain coefficients is −1.0 pC/N.", "For comparison, the crystal was relaxed again and calculated wholly in PBEsol, with a U of 3.5 eV on Fe and 3.9 eV on Mn. Its volume there is 0.4% smaller. Its gap on the k-mesh is then 1.71 eV. That gives a largest longitudinal e of 2.71 C/m² and d of 18.3 pC/N. That relaxation, and any run in PBEsol with phonons or Berry phases, count in this record's times, but not in its values."]}, "run_times": {"this_property": ["r²SCAN+U finite-difference Γ-point phonons with their ground state (20 atoms, 64 k-points, spin-polarised): 3.1 min on 16 vCPUs (AMD EPYC).", "r²SCAN+U single point with Berry-phase polarisation, 26 runs (20 atoms, spin-polarised): from 17 s to 90 s (both of those: 6×6×6 k-mesh) on 16 vCPUs, summing to 20 min.", "HSE06 single point (20 atoms, 25 k-points, spin-polarised): 24 s on 16 vCPUs (Intel Xeon).", "HSE06 DFPT permittivity and Born charges with their ground state (20 atoms, 25 k-points, further k-points of its own for the field's response, spin-polarised): 1.7 min on 32 vCPUs (Intel Xeon).", "PBEsol+U single point (20 atoms, 49 k-points, spin-polarised): 9 s on 4 vCPUs (AMD EPYC).", "PBEsol+U single point (20 atoms, 196 k-points, spin-polarised): 16 s on 16 vCPUs (AMD EPYC).", "PBEsol+U relaxation (20 atoms, 49 k-points, spin-polarised, 6 steps): 12 s on 16 vCPUs (AMD EPYC).", "PBEsol+U single point with band energies, 2 runs (20 atoms, 196 k-points, spin-polarised): 19 s (bands at 47 k-points) and 23 s (bands at 23 k-points) on 16 vCPUs (AMD EPYC).", "PBEsol+U DFPT Γ-point phonons, permittivity and Born charges with their ground state (20 atoms, 64 k-points, further k-points of its own for the field's response, spin-polarised): 2.1 min on 16 vCPUs (AMD EPYC).", "PBEsol+U single point with Berry-phase polarisation, 5 runs (20 atoms, 7×7×7 k-mesh, spin-polarised): 24 to 76 s each on 16 vCPUs, summing to 4.7 min.", "Together these used 9.2 vCPU-hours."]}}